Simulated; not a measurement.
{"formula": "Bi3MnS6", "space_group": "P2_1/m", "property": "Bader charges", "method": {"name": "r²SCAN, with Bader's analysis of the density", "program": "our DFT code", "known_error": "In our tests on over 100 crystals, our DFT code's and VASP's mean charges of an element differed by 0.01 e in the median, and by about 0.3 e at most, in perchlorates, where our DFT code's match a calculation with all the electrons."}, "notes": ["Sites are numbered by element in the order of the structure's list, and are given only where an element's atoms differ by 0.05 e or more.", "A Bader charge is not an oxidation state: in a salt it's usually smaller, and in an alloy it also counts how the atoms share the space.", "Our own script averages the atoms' charges, and gives any maximum of the density on a bond between two like atoms of a non-metal or metalloid to those atoms.", "The values leave out spin–orbit coupling.", "The remaining notes are on the crystal's structure and ground state.", "r²SCAN can choose the wrong magnetic order, or give one to a crystal that really has none."], "caution": "The crystal's structure or ground state is in some doubt; see the notes after the results.", "structure": {"cell": {"a": 9.739, "b": 3.939, "c": 13.117, "beta": 100.57}, "sites": [["Bi", "2e", 0.1162, 0.25, 0.1189], ["Bi", "2e", 0.3745, 0.25, 0.8719], ["Bi", "2e", 0.654, 0.25, 0.4273], ["Mn", "2e", 0.0228, 0.25, 0.617], ["S", "2e", 0.1266, 0.25, 0.472], ["S", "2e", 0.4388, 0.25, 0.0938], ["S", "2e", 0.488, 0.25, 0.6798], ["S", "2e", 0.8242, 0.25, 0.3012], ["S", "2e", 0.8488, 0.25, 0.0406], ["S", "2e", 0.8823, 0.25, 0.7407]], "relaxed_in": "r²SCAN", "starting_structure": "a calculated one from the Alexandria database"}, "values": {"mean_charges_e": {"Bi": 1.33, "Mn": 1.34, "S": -0.89}, "charges_of_unlike_sites_e": {"Bi1": 1.37, "Bi2": 1.38, "Bi3": 1.25, "S1": -0.94, "S2": -0.85, "S3": -0.84, "S4": -0.91, "S5": -0.93, "S6": -0.88}, "mean_basin_volumes_Å3": {"Bi": 23.8, "Mn": 10.6, "S": 27.4}}, "ground_state": {"method": "r²SCAN", "program": "our DFT code", "energy_above_hull_meV_per_atom": 62, "magnetic_order": "antiferromagnetic"}, "notes_on_the_results": {"notes": ["The remaining notes are on the crystal's structure and ground state.", "Without a U, the gap in r²SCAN of a compound with moments on an open d shell can be several times too narrow."]}, "run_times": {"this_property": ["Our DFT code, r²SCAN single point with Bader charges (20 atoms, 84 k-points, spin-polarised): 77 s on 16 vCPUs (AMD EPYC)."]}}